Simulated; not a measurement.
{"formula": "Eu2OsH6", "space_group": "Fm-3m", "property": "band gap", "method": {"name": "HSE06, without phonons or spin–orbit coupling", "program": "our DFT code", "known_error": "In our tests on three rock-salt chalcogenides of divalent europium, HSE06's gap was 1 to 1.5 eV narrower than the measured one, and we have no test on its other compounds."}, "notes": ["The least direct gap is taken within one spin.", "With divalent europium this gap depends on the code: VASP's is usually about 0.3 eV narrower than our DFT code's.", "HSE06's band edges were sought on its k-mesh, at points where the ground state's bands lie at or near their edges, and where its own levels pointed to a narrower gap. So a place that symmetry doesn't fix is usually taken from those bands, and is only rough.", "HSE06 with spin–orbit coupling isn't set up here for magnets.", "Spin–orbit coupling, which is left out, may change this gap.", "Coordinates of k are in the reciprocal axes of the conventional cell.", "The remaining notes are on the crystal's structure and ground state.", "r²SCAN can make the volume of a compound of divalent Eu 5% too small.", "r²SCAN puts europium's filled 4f states too high, so the real gap may be much wider than r²SCAN's.", "The ground state's two gaps alone don't show whether spin–orbit coupling has inverted the bands.", "r²SCAN can choose the wrong magnetic order, or give one to a crystal that really has none."], "structure": {"cell": {"a": 7.501}, "sites": [["Eu", "8c", 0.25, 0.25, 0.25], ["Os", "4a", 0, 0, 0], ["H", "24e", 0.2302, 0, 0]], "relaxed_in": "r²SCAN", "starting_structure": "a calculated one, made by putting other elements into a structure from the Materials Project or the Crystallography Open Database and relaxing it with the learned potential PET-OMat"}, "values": {"band_gap_eV": 2.06, "gap_type": "indirect", "valence_top_at": "near k = (0.6, 0.6, 0)", "conduction_bottom_at": "X", "least_direct_gap_eV": 2.13, "least_direct_gap_at": "X", "band_gap_with_spin_orbit_eV": null}, "ground_state": {"method": "r²SCAN", "program": "our DFT code", "energy_above_hull_meV_per_atom": 0, "band_gap_eV": 0.31, "band_gap_with_spin_orbit_eV": 0.16, "magnetic_order": "ferromagnetic"}, "notes_on_the_results": {"notes": ["Both edges belong to the majority spin."]}, "run_times": {"this_property": ["Our DFT code, HSE06 single point with band energies (9 atoms, 4×4×4 k-mesh, bands at 1 k-point, spin-polarised): 10 s on 16 vCPUs (AMD EPYC)."]}}